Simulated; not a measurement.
{"formula": "La2Rh3PtSn4", "space_group": "P-4m2", "property": "Mössbauer parameters", "of": {"nucleus": "119Sn"}, "method": {"name": "r²SCAN", "program": "dft", "known_error": "In our tests its isomer shifts missed 27 measured ones by 0.12 mm/s on average, and its splittings were typically a quarter off, and too large for tin(II)."}, "notes": ["The parameters are for atoms at rest. Velocities are for the γ ray of 23.87 keV. The splitting has the sign of eQVzz, for the excited level's tabulated quadrupole moment Q of −132 mb (Stone, IAEA, INDC(NDS)-0833, 2021). A site's number counts its element's sites in the structure's order.", "The isomer shift is against CaSnO₃ or SnO₂, from the density at the nucleus by a straight line that is fitted to the measured shifts of 27 sites. How well it ranks similar crystals hasn't been tested.", "Spin–orbit coupling is left out, which can move the gradients at and beside Pt and Sn. In our tests it moved some heavy elements' by next to nothing, and Bi's in Bi₂Se₃ by over half."], "values": {"sites": {"Sn1": {"isomer_shift_mm_per_s": 1.66, "quadrupole_splitting_mm_per_s": 0.73, "Vzz_1e21_V_per_m2": -8.75, "asymmetry": 0, "Vzz_axis": "along c"}, "Sn2": {"isomer_shift_mm_per_s": 1.66, "quadrupole_splitting_mm_per_s": 0.74, "Vzz_1e21_V_per_m2": -8.87, "asymmetry": 0, "Vzz_axis": "along c"}, "Sn3": {"isomer_shift_mm_per_s": 1.64, "quadrupole_splitting_mm_per_s": 0.46, "Vzz_1e21_V_per_m2": -5.37, "asymmetry": 0.4, "Vzz_axis": "along c (towards a neighbouring Rh)"}}, "mean_isomer_shift_mm_per_s": 1.65}, "structure": {"cell": {"a": 4.567, "c": 10.589}, "sites": [["La", "2g", 0, 0.5, 0.2479], ["Rh", "1a", 0, 0, 0], ["Rh", "2g", 0, 0.5, 0.6278], ["Pt", "1b", 0.5, 0.5, 0], ["Sn", "1c", 0.5, 0.5, 0.5], ["Sn", "1d", 0, 0, 0.5], ["Sn", "2g", 0, 0.5, 0.8707]], "relaxed_in": "r²SCAN", "starting_structure": "a calculated one from the Alexandria database"}, "ground_state": {"method": "r²SCAN", "program": "dft", "energy_above_hull_meV_per_atom": 32, "magnetic_order": "none"}, "notes_on_the_results": {"notes": ["By Löwdin's projections, Sn1's valence shell holds 1.33 s and 2.72 p electrons, of which the p orbital along the axis of Vzz holds 1.01 electrons, and the two across it 0.86 each on average; Sn2's valence shell holds 1.33 s and 2.72 p electrons, of which the p orbital along the axis of Vzz holds 1.00 electrons, and the two across it 0.86 each on average; Sn3's valence shell holds 1.36 s and 2.82 p electrons, of which the p orbital along the axis of Vzz holds 0.94 electrons, and the two across it 0.94 each on average. These counts move charge from anions to cations, so they compare only between sites with like neighbours, and to about 0.03 electron. In our tests an imbalance of under 0.2 electron followed the gradient poorly. In a few test crystals an s electron was worth about +3.6 mm/s of shift, and a p electron −0.4."]}, "run_times": {"this_property": ["r²SCAN single point with electric field gradients (10 atoms, 1,800 k-points): 43 s on 16 vCPUs (Intel Xeon).", "r²SCAN single point with electric field gradients (10 atoms, 800 k-points): 81 s on 4 vCPUs (Intel Xeon).", "r²SCAN single point (10 atoms, 384 k-points): 55 s on 4 vCPUs (Intel Xeon).", "Together these used 21 vCPU-minutes."]}}